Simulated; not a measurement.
{"formula": "SrAu5In2", "space_group": "Immm", "property": "Mössbauer parameters", "of": {"nucleus": "197Au"}, "method": {"name": "r²SCAN", "program": "dft", "known_error": "Those of linear gold(I) were 11 to 38% too small, and those of square-planar gold(III) up to 1.9 mm/s off, most of all where the measured one is near zero."}, "notes": ["Spin–orbit coupling is left out, which can move the gradients at and beside Au and In. In our tests it moved some heavy elements' by next to nothing, and Bi's in Bi₂Se₃ by over half.", "The line was fitted to shifts from −1.47 to +2.45 mm/s, so one outside that range may be further off."], "values": {"sites": {"Au1": {"isomer_shift_mm_per_s": null, "quadrupole_splitting_mm_per_s": 1.3, "Vzz_1e21_V_per_m2": 12.2, "asymmetry": 0.11, "Vzz_axis": "along b"}, "Au2": {"isomer_shift_mm_per_s": null, "quadrupole_splitting_mm_per_s": -1.19, "Vzz_1e21_V_per_m2": -10.9, "asymmetry": 0.46, "Vzz_axis": "at 13° to its shortest bond (to In)"}}}, "structure": {"cell": {"a": 4.272, "b": 7.073, "c": 11.992}, "sites": [["Sr", "2a", 0, 0, 0], ["Au", "2d", 0.5, 0, 0.5], ["Au", "8l", 0, 0.2014, 0.3798], ["In", "4j", 0.5, 0, 0.2606]], "relaxed_in": "r²SCAN", "starting_structure": "a calculated one from the Alexandria database"}, "ground_state": {"method": "r²SCAN", "program": "dft", "energy_above_hull_meV_per_atom": 47, "magnetic_order": "none"}, "notes_on_the_results": {"notes": ["The parameters are for atoms at rest. Velocities are for the γ ray of 77.3 keV. The splitting has the sign of eQVzz, for the ground level's tabulated quadrupole moment Q of +547 mb (Stone, IAEA, INDC(NDS)-0833, 2021). A site's number counts its element's sites in the structure's order.", "At Au1 the isomer shift comes out as +1.33 mm/s.", "At Au2 the isomer shift comes out as +3.45 mm/s.", "By Löwdin's projections in the DFT code, Au1's d orbitals hold 9.73 electrons, and dxy + dx²−y² − (dxz + dyz)/2 − dz² is −0.03, with z along the axis of Vzz; Au2's d orbitals hold 9.71 electrons, and dxy + dx²−y² − (dxz + dyz)/2 − dz² is +0.02, with z along the axis of Vzz. These counts move charge from anions to cations, so they compare only between sites with like neighbours, and to about 0.03 electron. A positive imbalance makes Vzz more positive, but uneven p orbitals, which aren't counted, often outweigh it.", "The isomer shift is against a source in Pt, from the density at the nucleus by a straight line that is fitted to the measured shifts of 12 sites. It misses those by nearly a fifth of their range, so the shift isn't given as a value."]}, "run_times": {"this_property": ["r²SCAN single point with electric field gradients (8 atoms, 2,304 k-points): 85 s on 4 vCPUs (Intel Xeon).", "r²SCAN single point with electric field gradients on a coarser k-mesh as a check (8 atoms, 1,080 k-points): 94 s on 4 vCPUs (Intel Xeon).", "r²SCAN single point (8 atoms, 480 k-points): 33 s on 4 vCPUs (AMD EPYC).", "Together these used 14 vCPU-minutes."]}}